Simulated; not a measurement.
{"formula": "Cu2ZnSnSe3S", "space_group": "P1", "property": "point defect", "of": {"defect": "S vacancy"}, "method": {"name": "HSE06 supercell at one k-point, with the atoms held where r²SCAN left them after a search in PBEsol, and corrected for its size", "program": "VASP 6.6.1, with our DFT code for the band gap and the permittivities, and pydefect 0.10.1 for the correction", "known_error": "Seven anion vacancies' levels were 0.5 eV from measured ones on average."}, "notes": ["The remaining notes are on the crystal's structure and ground state.", "r²SCAN puts Cu's and Ag's filled d levels too high, so such a compound's gap is typically 0.6 to 1.1 eV too narrow, and can close."], "caution": "Some of these results are doubtful; see the notes after them.", "structure": {"cell": {"a": 5.625, "b": 5.627, "c": 6.872, "alpha": 114.05, "beta": 113.9, "gamma": 90.16}, "sites": [["Cu", "1a", 0, 0, 0], ["Cu", "1a", 0.2953, 0.7635, 0.5282], ["Zn", "1a", 0.5277, 0.4827, 0.0084], ["Sn", "1a", 0.7702, 0.2402, 0.5157], ["Se", "1a", 0.1623, 0.6411, 0.7755], ["Se", "1a", 0.3739, 0.373, 0.2542], ["Se", "1a", 0.9134, 0.8537, 0.2547], ["S", "1a", 0.6448, 0.1129, 0.7714]], "relaxed_in": "r²SCAN", "starting_structure": "a calculated one from the Materials Project"}, "values": {"host_band_gap_eV": 0.91, "stable_charges": [0], "further_charges_may_be_stable": true, "transition_levels": []}, "ground_state": {"method": "r²SCAN", "program": "our DFT code", "energy_above_hull_meV_per_atom": 16, "magnetic_order": "none"}, "notes_on_the_results": {"notes": ["Charges from +2 to 0 were calculated, in a supercell of 48 atoms whose images lie 10.5 Å apart. There, at one mean-value k-point, away from Γ, VASP relaxed six defect structures with PBEsol, and then, with r²SCAN, the best at each charge that the defect held. A relaxation stops, often at its first step in the second functional, once it is predicted to gain under 4 meV more in the first or 8 meV in the second, and that gain is counted. One that runs out of steps may have up to 50 meV left. The size correction (after Kumagai and Oba) uses a static permittivity of 12.4 to 13.3 by axis, from our DFT code's perturbation theory with r²SCAN. That functional gives this crystal a direct gap of only 0.19 eV, so the permittivity is a rough one, from a coarse k-mesh that avoids the points of high symmetry.", "VASP then ran HSE06 on one of the defect's structures and on the perfect cell, with the atoms held. Those are the states that were stable in r²SCAN or might become so, and the hybrid hasn't tested any other charge. The valence-band top is the perfect cell's highest level, moved by r²SCAN's step from its k-point to the true top, and the gap of 0.9 eV is HSE06's by our DFT code. These values leave out spin–orbit coupling, which narrows the ground state's gap by 0.02 eV.", "The defect is neutral at every Fermi level, with no level found in the gap. No positive state was found to be stable in the gap. No negative state was found to be stable in the gap.", "Counting from the valence-band top, the study from r²SCAN's energies, in the same gap, has no level in the gap.", "At a charge of 0, its 2 nearest Cu (at first 2.27 Å away) move about 0.7 Å outwards, its nearest Zn (at first 2.35 Å away) moves about 0.5 Å outwards, and its nearest Sn (at first 2.48 Å away) moves about 0.6 Å inwards.", "No run was made at a negative charge, since the search stops where PBEsol shows no level of the defect's own for more electrons, so such a state isn't ruled out."]}, "run_times": {"this_property": ["Our DFT code, r²SCAN single point (8 atoms, 4×4×4 k-mesh): 30 s on 4 vCPUs (Intel Xeon Platinum 8124M).", "Our DFT code, HSE06 single point with band energies, 2 runs (8 atoms, 100 k-points): 83 s (bands at 2 k-points) and 3.5 min (bands at 7 k-points) on 16 vCPUs.", "Our DFT code, HSE06 single point (8 atoms, 100 k-points): 2.8 min on 16 vCPUs (AMD EPYC).", "Our DFT code, r²SCAN single point with band energies (8 atoms, 5×5×5 k-mesh, bands at 4 k-points): 17 s on 4 vCPUs (Intel Xeon 6975P-C).", "Our DFT code, r²SCAN DFPT permittivity and Born charges with their ground state (8 atoms, 4×4×4 k-mesh): 10 min on 4 vCPUs (AMD EPYC 9R45).", "Our DFT code, r²SCAN DFPT Γ-point phonons with their ground state (8 atoms, 4×4×4 k-mesh): 4.3 min on 4 vCPUs (Intel Xeon 6975P-C).", "pydefect, finite-size charge corrections, 3 runs: 2 to 5 s each on 4 vCPUs (Intel Xeon), summing to 10 s.", "Its runs, timed or not, include those on the perfect crystal, and the semilocal search for the defect's structures."]}}